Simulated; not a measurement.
{"formula": "Rb2Na3H5", "space_group": "C2/m", "property": "effective masses", "method": {"name": "r²SCAN without spin–orbit coupling or phonons, as the bare bands' conductivity masses, averaged over each edge's carriers at 300 K", "program": "The DFT code and BoltzTraP2 26.3.1", "known_error": "We have no test on bands as narrow as its holes', whose masses depend strongly on the functional, and whose real carriers often hop as small polarons, while in our tests the electrons' masses of 12 semiconductors were 8% off HSE06's."}, "notes": ["A carrier's mass is the harmonic mean over directions.", "The distance to the next band is the least at one k-point, among the states within 0.1 eV of the edge.", "Coordinates of k are in the reciprocal axes of the conventional cell.", "The remaining notes are on the crystal's structure and ground state.", "The gap in r²SCAN is typically 20 to 30% too narrow, by our tests."], "values": {"electron_mass_mₑ": 0.58, "electron_masses_by_direction_mₑ": {"at 10° from a": 0.38, "at 10° from the normal to the ab plane": 0.78, "along b": 0.8}, "electron_density_of_states_mass_mₑ": 0.62, "effective_density_of_conduction_states_at_300_K_per_cm3": 1.2e+19, "conduction_bottom_at": "zone-boundary point k = (0, 0, 0.5)", "distance_to_the_next_conduction_band_eV": 0.88, "hole_mass_mₑ": 3.4, "hole_masses_by_direction_mₑ": {"at 3° from c": 2.1, "along b": 3.5, "at 3° from the normal to the bc plane": 7.3}, "hole_density_of_states_mass_mₑ": 6.2, "effective_density_of_valence_states_at_300_K_per_cm3": 3.9e+20, "valence_top_at": "near k = (1, 0.44, −0.5)", "distance_to_the_next_valence_band_eV": 0.2}, "structure": {"cell": {"a": 12.921, "b": 3.803, "c": 9.26, "beta": 124.35}, "sites": [["Rb", "4i", 0.1751, 0, 0.7642], ["Na", "2a", 0, 0, 0], ["Na", "4i", 0.3887, 0, 0.6285], ["H", "2d", 0, 0.5, 0.5], ["H", "4i", 0.1832, 0, 0.3208], ["H", "4i", 0.4207, 0, 0.0884]], "relaxed_in": "r²SCAN", "starting_structure": "a calculated one from the Alexandria database"}, "ground_state": {"method": "r²SCAN", "program": "dft", "energy_above_hull_meV_per_atom": 21, "magnetic_order": "none"}, "notes_on_the_results": {"notes": ["The valence band comes within 0.02 eV of its top at the zone-boundary point k = (0, 0, 0.5) too."]}, "run_times": {"this_property": ["r²SCAN single point with band energies, 2 runs (10 atoms, 60 k-points): 5 s (bands at 1 k-point) and 11 s (bands at 88 k-points) on 4 vCPUs (Intel Xeon).", "r²SCAN single point with band energies, 4 runs (10 atoms, 60 k-points): from 3 s (bands at 263 k-points) to 11 s (bands at 320 k-points) on 16 vCPUs, summing to 25 s.", "BoltzTraP2, band interpolation and Boltzmann transport (10 atoms, 4 bands, 605 irreducible k-points): 8 s on 4 vCPUs (AMD EPYC).", "Together these used 8.3 vCPU-minutes."]}}